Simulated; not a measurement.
{"formula": "BaCu4SbP2", "space_group": "P4/mmm", "property": "optical response and colour of a metal", "method": {"name": "r²SCAN", "program": "dft", "known_error": "In our tests on 21 metals, its reflectance near 633 nm missed the measured one by 4 percentage points in the median, but by 19 to 28 in copper, TiN and AuAl₂, and in an earlier test by 38 in VN."}, "notes": ["The spectrum is that of independent particles, without local fields or spin–orbit coupling. The free electrons' damping isn't calculated, but taken as 0.1 eV. The transitions between bands are smeared by 0.1 eV, and their lifetimes, which would smooth peaks and dips, are left out.", "A reflectance is a flat surface's at normal incidence, and the colour is that of its mirror reflection in daylight. They and ε are means over polarisations. The film is free-standing and has that mean ε, and the sunlight is AM1.5G. The sphere is far smaller than the wavelength, and a value for a range is a mean over photon energy. The dip is the lowest clear local minimum from 390 to 750 nm, and its place is only rough.", "r²SCAN puts the filled d bands of Cu too high, so any transitions from them begin too low, in a true metal by some tenths of an eV.", "The lowest plasmon is taken as the first energy at which ε₁ rises through zero with an ε₂ under 2, or under 5 if that zero is sharp. The strongest peak of energy loss can lie far higher. Over 8 eV ε₁ often grazes zero, so the plasmon can be many eV wide, and another zero could have counted. Its energy hasn't been tested against measurement."], "structure": {"cell": {"a": 4.017, "c": 9.4}, "sites": [["Ba", "1a", 0, 0, 0], ["Cu", "4i", 0, 0.5, 0.3131], ["Sb", "1b", 0, 0, 0.5], ["P", "2h", 0.5, 0.5, 0.1977]], "relaxed_in": "r²SCAN", "starting_structure": "a calculated one from the Alexandria database"}, "values": {"unscreened_plasma_energy_of_free_electrons_eV": 4.1, "least_unscreened_plasma_energy_over_polarisations_eV": 2.81, "polarisation_of_plasmon_and_onset": "across c", "lowest_plasmon_eV": 13.21, "interband_onset_eV": null, "reflectance_percent": {"450 nm": 27, "550 nm": 34, "633 nm": 39, "650 nm": 40}, "permittivity_at_633_nm": {"ε1": -0.3, "ε2": 8.7}, "dip_in_reflectance": {"wavelength_nm": 450, "reflectance_percent": 27}, "interband_ε2": {"0.5 eV": 42, "0.75 eV": 26, "1 eV": 18, "1.25 eV": 14, "1.5 eV": 10, "2 eV": 8.2, "3 eV": 7.5, "5 eV": 7.0}, "plasmonic_quality_−ε1/ε2_at_633_nm": 0.03, "colour_CIELAB": {"L*": 65, "a*": 3, "b*": 9, "C*": 9}, "sunlight_absorbed_by_an_opaque_piece_percent": 51, "daylight_through_a_10_nm_film_percent": 50, "width_of_hyperbolic_range_eV": 0.0, "absorption_of_a_small_sphere_in_water_um2_per_um3": {"400 to 700 nm": 19, "700 to 1350 nm": 11}, "mean_interband_ε2_from_800_to_2500_nm": 21}, "ground_state": {"method": "r²SCAN", "program": "dft", "energy_above_hull_meV_per_atom": 54, "magnetic_order": "none"}, "notes_on_the_results": {"notes": ["The free electrons' plasma energy is 4.10 eV (4.6 across c and 2.8 along c). The plasmon is given for light polarised across c, where the crystal conducts best. That polarisation's ε₁ first rises through zero at 1.80 eV, but with an ε₂ of 7.9 that is too damped to count as a plasmon. The lowest zero that is sharp, or has little loss, is the plasmon at 13.21 eV.", "Up to 8 eV, the mean ε₂ of the transitions between bands has a local peak of 14 at 4.0 eV. For light polarised across c, the ε₂ of the transitions between bands is already over 1 at 0.3 eV, the lowest energy that is looked at, so no onset is given. A clear window, in which it stays under 1 just above the plasmon, is looked for only where the plasmon lies under 5 eV.", "At 633 nm, by axis, ε is 1.1 + 7.0i across c and −3.1 + 12i along c. Depending on the polarisation, it reflects 33% across c and 51% along c, a contrast of 18 points.", "Between 0.5 and 5 eV, a small sphere of it in water absorbs with its most prominent peak at 2.32 eV, where its cross-section for each volume is 23 μm² per μm³ and ε is −0.48 + 8.6i for the polarisation that absorbs most. By 5 eV that cross-section has risen further, to 69. The sphere's plasmon needs ε₁ near −3.5 and a small ε₂.", "From 1.80 eV to 2.38 eV, ε₁ is negative for one polarisation and positive for another, and that is the widest of several such stretches. But to count as hyperbolic it has to be larger in size than ε₂ in both, and no such range is 0.05 eV wide. Within that stretch it comes nearest at 2.04 eV, where ε is 1.8 + 6.9i across c and −2.7 + 11i along c."]}, "run_times": {"this_property": ["r²SCAN single point with independent-particle optics (8 atoms, 384 k-points, 192-point k-mesh for the optics, 107 bands, k·p interpolation between the k-points): 57 s on 4 vCPUs (Intel Xeon)."]}}